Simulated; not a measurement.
{"formula": "Ag4SiO4", "space_group": "P4_2/n", "property": "point defect", "of": {"defect": "Sr on Ag's site"}, "method": {"name": "r²SCAN supercell at one k-point, searched from several starting structures in PBEsol, corrected for its size, and set against HSE06's band edges", "program": "VASP 6.6.1, with our DFT code for the band edges and the permittivity, and pydefect 0.10.1 for the correction", "known_error": "Twenty donors' levels were 0.15 eV from measured ones on average, but the seven deeper than 0.1 eV were 0.4 off and the worst 1.4; formation energies were 0.5 eV off for Schottky and Frenkel pairs, nearly all in halides, and a like calculation of neutral oxygen vacancies was 0.8 eV off."}, "notes": ["Charges from +1 to −1 were calculated, in a supercell of 72 atoms whose images lie 10.5 Å apart. There, at one mean-value k-point, away from Γ, VASP relaxed twelve defect structures with PBEsol, and then, with r²SCAN, the best at each charge that the defect held. A relaxation stops, often at its first step in the second functional, once it is predicted to gain under 4 meV more in the first or 8 meV in the second, and that gain is counted. One that runs out of steps may have up to 50 meV left. The size correction (after Kumagai and Oba) uses a static permittivity of 8.6 to 9.1 by axis.", "This Sr has its usual valence at a charge of +1, so at −1 the last electrons may be trapped on the host's atoms beside it. Only the nearest neighbours are listed, so longer bonds may be left out.", "The remaining notes are on the crystal's structure and ground state.", "r²SCAN puts Cu's and Ag's filled d levels too high, so such a compound's gap is typically 0.8 to 1.5 eV too narrow, and can close."], "caution": "Some of these results are doubtful; see the notes after them.", "values": {"host_band_gap_eV": 1.85, "stable_charges": [1, -1], "further_charges_may_be_stable": true, "transition_levels": [{"charges": "+1/-1", "above_valence_band_eV": 1.68, "below_conduction_band_eV": 0.17}], "formation_energy_with_fermi_level_at_valence_band_top_eV": {"+1": 1.12, "-1": 4.47}, "formation_energy_with_fermi_level_in_mid_gap_eV": 2.04, "growth_for_these_energies": {"chemical_potentials_from_elements_at_0_K_eV": {"Sr": -6.87, "Ag": -0.03}, "in_equilibrium_with": ["solid SiO₂ from the Materials Project", "solid Ag₃O from the Materials Project", "solid SrSiO₃ from the Materials Project"]}}, "structure": {"origin_choice": 2, "cell": {"a": 7.415, "c": 4.758}, "sites": [["Ag", "8g", 0.0733, 0.6389, 0.208], ["Si", "2a", 0.25, 0.25, 0.25], ["O", "8g", 0.0794, 0.1871, 0.0549]], "relaxed_in": "r²SCAN", "starting_structure": "a measured one from the Crystallography Open Database"}, "ground_state": {"method": "r²SCAN", "program": "our DFT code", "energy_above_hull_meV_per_atom": 0, "magnetic_order": "none"}, "notes_on_the_results": {"notes": ["Aligned by the mean electrostatic potential, HSE06's valence-band top lies 0.68 eV below r²SCAN's, and its conduction-band bottom 0.20 eV above r²SCAN's, whose gap is 0.97 eV with the supercell's settings. Unless it is said below, a deep level stays put while those edges move, so its depth changes by that edge's shift.", "The level (+1/−1) takes more than one electron at once, but there the charge 0 lies 0.03 eV higher by a hydrogen-like estimate, so near that a negative U isn't shown.", "At a charge of +1, it has 4 O at 2.29 to 2.70 Å, where Ag had 3 O at 2.12 to 2.58 Å, and lies 0.9 Å off the site, and one Ag atom has moved 0.9 Å away from the defect's site. At a charge of −1, it has 4 O at 2.37 to 2.49 Å, where Ag had 3 O at 2.12 to 2.58 Å, and lies 0.3 Å off the site, and one O atom has moved 1.6 Å towards the defect's site.", "By these energies the crystal can't form from O₂ at 1000 K and 1 bar (−1.10 eV for O), so the growth that needs the least of that gas is taken, whether or not it is the best.", "At a charge of −1 the extra electrons spread widely from each of the search's usual starting structures that settled in PBEsol, whose conduction band lies too low. So four distorted starting structures were relaxed again at a k-point where that band lies 0.46 eV higher. The lowest structure that kept those electrons localised was relaxed in r²SCAN at the usual k-point, and kept them there too."]}, "run_times": {"this_property": ["Our DFT code, r²SCAN single point (18 atoms, 45 k-points): 9 s on 4 vCPUs (AMD EPYC).", "Our DFT code, HSE06 single point with band energies (18 atoms, 54 k-points, bands at 2 k-points): 82 s on 16 vCPUs (AMD EPYC).", "Our DFT code, r²SCAN single point with band energies (18 atoms, 64 k-points, bands at 4 k-points): 10 s on 4 vCPUs (AMD EPYC).", "Our DFT code, r²SCAN DFPT Γ-point phonons, permittivity and Born charges with their ground state (18 atoms, 90 k-points, further k-points of its own for the field's response): 4.6 min on 4 vCPUs (Intel Xeon 6975P-C).", "pydefect, finite-size charge corrections, 12 runs: 2 to 3 s each on 4 vCPUs (AMD EPYC), summing to 25 s.", "Its runs, timed or not, include those on the perfect crystal, and any on an element, but not those behind its hull of competing phases."]}}